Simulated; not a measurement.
{"formula": "K2P2O5F2", "space_group": "C2/c", "property": "relaxed structure and formation energy", "method": {"name": "r²SCAN", "program": "dft", "known_error": "On oxides and halides in our tests, it missed measured formation enthalpies by 0.07 eV per atom and volumes by 1% on average. Its competing phases and elements may have used any of our builds. Put on one zero, their energies agreed within 0.13 meV per atom in nine of ten, but about one magnetic run in fifty ended in another state."}, "notes": ["A learned potential took the relaxation's first steps, and DFT finished it. No distortion of lower symmetry was looked for, except any that an order of spins or orbitals brings, so the crystal may be unstable against one.", "The hull is built from a list of measured and predicted phases of these elements, in the same method. Most of those were relaxed by a learned potential and then loosely by DFT, which in a few left the potential's cell as it was.", "A label such as O1 counts that element's sites, in the structure's order.", "The formation energy is relative to bcc K, black P (measured enthalpies usually start from red P or else from white P, which lies higher), O₂ molecules and F₂ molecules.", "Our list of phases has no other structure of this formula, so none was compared.", "The gap in r²SCAN is typically 20 to 30% too narrow, by our tests."], "values": {"formation_energy_eV_per_atom": -2.592, "energy_above_hull_meV_per_atom": 0, "cohesive_energy_eV_per_atom": 4.81, "band_gap_eV": 5.96, "gap_is_direct": false, "least_direct_gap_eV": 6.02, "density_g_per_cm3": 2.49, "volume_Å3_per_atom": 15.62, "magnetic_order": "none", "dimensions_of_bonding": 3, "is_polar": false, "nearest_neighbours_Å": {"P–O": 1.48, "P–F": 1.58, "K–O": 2.71}, "neighbours": {"K": "6 O at 2.71 to 2.96 Å and 2 F at 2.96 and 3.18 Å [1 more F at 3.54 Å]", "P": "3 O (2 at 1.48 and 1 at 1.61 Å) and 1 F at 1.58 Å", "O1": "2 P at 1.61 Å (128° apart)", "O2": "1 P at 1.48 Å and 3 K (1 at 2.71, 1 at 2.73 and 1 at 2.96 Å)", "O3": "1 P at 1.48 Å and 3 K (1 at 2.71, 1 at 2.73 and 1 at 2.87 Å)", "F": "1 P at 1.58 Å and 2 K at 2.96 and 3.18 Å"}, "shortest_distances_of_other_pairs_Å": {"K–P": 3.35, "K–K": 3.74}, "lowest_mixture_of_other_formulas": [{"formula": "KPO3", "space_group": "P2_1/c", "share_of_atoms": 0.758, "formation_energy_eV_per_atom": -2.45, "structure_is_from": "the Materials Project"}, {"formula": "KPF6", "space_group": "R-3", "share_of_atoms": 0.242, "formation_energy_eV_per_atom": -3.022, "structure_is_from": "the Materials Project"}], "energy_above_that_mixture_meV_per_atom": -3}, "measured": ["Measured at an unlisted temperature: a = 12.614 Å, b = 7.585 Å, c = 7.195 Å and β = 90.91° (Durand et al., Journal of Solid State Chemistry 24, 345, 1978; COD 1528455). The relaxed volume is 0.2% smaller. In the measured cell, the relaxed fractional coordinates put every atom within 0.07 Å of its measured place.", "Measured: volume 15.64 Å³/atom (diffraction)."], "structure": {"cell": {"a": 12.594, "b": 7.552, "c": 7.229, "beta": 91.77}, "sites": [["K", "8f", 0.1406, 0.1357, 0.3666], ["P", "8f", 0.098, 0.3026, 0.8596], ["O", "4e", 0, 0.604, 0.25], ["O", "8f", 0.0609, 0.2005, 0.0205], ["O", "8f", 0.1707, 0.2164, 0.7291], ["F", "8f", 0.1527, 0.4782, 0.9315]], "relaxed_in": "r²SCAN", "before_relaxation": {"source": "a measured one from the Crystallography Open Database", "space_group": "C2/c", "cell": {"a": 12.614, "b": 7.585, "c": 7.195, "beta": 90.91}, "sites": [["K", "8f", 0.1402, 0.1407, 0.3623], ["P", "8f", 0.0972, 0.3006, 0.8565], ["O", "4e", 0, 0.6084, 0.25], ["O", "8f", 0.0609, 0.2009, 0.0174], ["O", "8f", 0.1688, 0.2147, 0.7252], ["F", "8f", 0.1514, 0.4734, 0.924]]}}, "notes_on_the_results": {"notes": ["Through its 3 O and 1 F, P shares a corner with 1 P (P–O–P 128°). That count leaves out K.", "The relaxed crystal is itself among the listed phases, one from the Materials Project, and the Materials Project or the COD lists a sample in its space group.", "No moments survive from a start with parallel spins.", "The band gap is indirect, from the zone-boundary point k = (0.5, 0.5, 0) to Γ. The least direct gap lies at Γ. Here k is in the reciprocal axes of the conventional cell."]}, "run_times": {"relaxation_and_ground_state": ["r²SCAN single point (22 atoms, 30 k-points, spin-polarised): 19 s on 4 vCPUs (AMD EPYC).", "r²SCAN single point (22 atoms, 5×5×5 k-mesh): 8 s on 16 vCPUs (AMD EPYC).", "r²SCAN relaxation (22 atoms, 30 k-points, 7 steps): 14 s on 16 vCPUs (AMD EPYC).", "r²SCAN single point with band energies, 2 runs (22 atoms, 30 k-points): 8 s (bands at 30 k-points) and 10 s (bands at 74 k-points) on 16 vCPUs (AMD EPYC).", "Together these used 12 vCPU-minutes."]}}